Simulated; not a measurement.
{"formula": "Al2SiO4(OH)2", "space_group": "Pnma", "property": "the elastic constants, and the bulk, shear and Young's moduli", "method": {"name": "small strains, starting from the crystal as relaxed in BEEF-vdW", "program": "VASP 6.6.1", "run_in": "BEEF-vdW", "as_run": ["VASP strained the relaxed crystal, in BEEF-vdW."], "in_general": "The cell is strained slightly along each independent direction, its atoms are relaxed, and the elastic constants are read from the stresses, in the ground state's own method and magnetic order. The moduli are Hill's means for a dense polycrystal at 0 K. They say how a perfect crystal gives at first, and nothing of when it yields or breaks. Our DFT code, VASP or ABINIT gives the forces and stresses, and our own scripts fit the constants to them. Outside our DFT code they also relax the atoms, and they correct VASP's stress for its cutoff.", "caveats": ["The real crystal has each H in one of two places at random. This is an ordered model of it."]}, "notes": ["VASP strained the relaxed crystal, in BEEF-vdW."], "values": {"bulk_modulus_in_GPa": 146, "shear_modulus_in_GPa": 100, "Young's_modulus_in_GPa": 244}, "structure": {"cell": {"a": 9.053, "b": 8.65, "c": 4.724}, "sites": [["Al", "8d", 0.1304, 0.0807, 0.0952], ["H", "8d", 0.2232, 0.1352, 0.5483], ["Si", "4c", 0.4399, 0.25, 0.8967], ["O", "4c", 0.0309, 0.25, 0.2985], ["O", "4c", 0.2558, 0.25, 0.9328], ["O", "8d", 0.0079, 0.5959, 0.2105], ["O", "8d", 0.2483, 0.5616, 0.9062]], "relaxed_in": "BEEF-vdW", "starting_structure": "a calculated one from the Open Quantum Materials Database"}, "notes_on_the_results": {"notes": ["Elastic constants in GPa (atoms relaxed under strains of about 1%, x along a and y in the plane of a and b): C₁₁ = 323, C₁₂ = 74.7, C₁₃ = 107, C₂₂ = 254, C₂₃ = 61.6, C₃₃ = 264, C₄₄ = 100, C₅₅ = 114, C₆₆ = 90.8.", "A polycrystal, by Hill's mean: bulk modulus 146 GPa, shear modulus 100 GPa, Young's modulus 244 GPa, Poisson's ratio 0.22."]}, "run_times": {"this_calculation": ["The learned potential PET-OMat, finite-difference Hessian to precondition DFT's relaxation, 7 runs (44 atoms): 19 to 29 s each on 4 vCPUs (AMD EPYC), summing to 2.9 min.", "VASP, BEEF-vdW relaxation in a fixed cell for the elastic constants, 7 runs (44 atoms, 54 k-points): from 6.7 min (3 steps) to 27 min (11 steps) on 32 vCPUs (AMD EPYC), summing to 2.1 h.", "Together these used 68 vCPU-hours."]}}